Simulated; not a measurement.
{"formula": "NiSbS", "space_group": "Pmn2_1", "property": "orbital make-up of the electronic states", "method": {"name": "r²SCAN, with Löwdin's projections of the states", "program": "our DFT code", "known_error": "In our tests on 61 crystals, our DFT code and VASP agreed within 0.05 eV on a centre and 1 point on a share nine times in ten, but another choice of orbitals often changes a share by 10 to 60% of itself, and typically moves a centre by 0.1 eV, or by 0.3 for an early metal's d and 0.7 for a metal's p."}, "notes": ["Our DFT code projects the states on free atoms' orbitals, made orthogonal by Löwdin's method, and our own script averages over energy, so counts and shares are approximate.", "A shell's centre is the mean energy of the middle 80% of its filled states, over all its element's atoms, and its marks are the means around their 10% and 90% points. Its count includes its share of the bonds, so a formally empty shell has one too.", "Energies are from the Fermi level, and states are counted down to −12 eV, or −17 for Sb 5s, Sb 5p and S 3p. A shell may have gaps between its marks, so its centre is a mean and needn't be a level. Weight in a distant band can pull a mark far out, and the centre too.", "Densities of states are of both spins, and are converged to about 5%, except beside narrow peaks and in dips. Those at the Fermi level are averaged over about 0.1 eV, so beside a steep edge they take in its tail.", "The rest of the states lies in shells that aren't named, such as most elements' outer s, or in no orbital, as between the atoms. Most metals' empty p shells aren't projected on, so their neighbours' counts and shares take in part of that weight.", "These states are calculated without spin–orbit coupling, which would split Sb 5p."], "caution": "The crystal's structure or ground state is in some doubt; see the notes after the results.", "values": {"filled_shells": {"Ni 3d": {"electrons_per_atom": 8.8, "centre_eV": -2.59, "lower_mark_eV": -4.4, "upper_mark_eV": -1.4}, "Sb 5s": {"electrons_per_atom": 1.8, "centre_eV": -9.67, "lower_mark_eV": -12.5, "upper_mark_eV": -3.9}, "Sb 5p": {"electrons_per_atom": 3.0, "centre_eV": -4.15, "lower_mark_eV": null, "upper_mark_eV": -1.5}, "S 3p": {"electrons_per_atom": 4.6, "centre_eV": -4.5, "lower_mark_eV": -7.1, "upper_mark_eV": -1.6}}, "states_at_the_fermi_level_per_eV_per_atom": 0.44, "mean_states_per_eV_per_atom_in_ranges_from_the_fermi_level": {"−1.5 to 0 eV": 0.36, "−0.3 to 0 eV": 0.44, "0 to 0.3 eV": 0.49, "0 to 1.5 eV": 0.46}, "shares_at_the_fermi_level_percent": {"Ni 3d": 52, "Sb 5p": 19, "S 3p": 17, "Sb 5s": 7, "the rest": 5}, "states_at_the_fermi_level_per_eV_per_atom_of_its_element": {"Ni 3d": 0.68, "Sb 5s": 0.096, "Sb 5p": 0.24, "S 3p": 0.22}}, "structure": {"cell": {"a": 3.7, "b": 4.934, "c": 5.945}, "sites": [["Ni", "2a", 0, 0.2185, 0], ["Sb", "2a", 0, 0.4591, 0.3774], ["S", "2a", 0, 0.0453, 0.6334]], "relaxed_in": "r²SCAN", "starting_structure": "a calculated one from the Alexandria database"}, "ground_state": {"method": "r²SCAN", "program": "our DFT code", "energy_above_hull_meV_per_atom": 7, "magnetic_order": "ferromagnetic"}, "notes_on_the_results": {"notes": ["Part of Sb 5p lies far down, among the s bands, which pull its lower mark down to −8.8 eV, so that isn't given as a value.", "Within 1.5 eV of the Fermi level the density of states, per eV and atom and averaged over about 0.1 eV, is highest (0.61) at the lower end of that range. Within 1.5 eV of the Fermi level it is lowest (0.26) at −0.65 eV.", "The remaining notes are on the crystal's structure and ground state.", "The crystal lies 7 meV per atom above another structure of this formula, a measured one (COD 9012259) in space group P2_13.", "DFT often gives a metal weak moments that the real one lacks, so this one's may not be real."]}, "run_times": {"this_property": ["Our DFT code, r²SCAN single point with density of states (6 atoms, 420 k-points, 2,574-point k-mesh for the density of states, spin-polarised): 44 s on 16 vCPUs (AMD EPYC)."]}}